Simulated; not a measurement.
{"formula": "Cs2AgAuCl6", "space_group": "Fm-3m", "property": "Bader charges", "method": {"name": "r²SCAN+rVV10, with Bader's analysis of the density", "program": "our DFT code", "known_error": "In our tests on over 100 crystals, our DFT code's and VASP's mean charges of an element differed by 0.01 e in the median, and by about 0.3 e at most, in perchlorates, where our DFT code's match a calculation with all the electrons."}, "notes": ["A Bader charge is not an oxidation state: in a salt it's usually smaller, and in an alloy it also counts how the atoms share the space.", "Our own script averages the atoms' charges, and gives any maximum of the density on a bond between two like atoms of a non-metal or metalloid to those atoms.", "Electrons between the atoms, as in an electride, count as an atom's unless the density has a maximum there.", "The values leave out spin–orbit coupling.", "The remaining notes are on the crystal's structure and ground state.", "A real form can lie above another if it is made at high pressure or temperature. DFT can also misrank two forms, as r²SCAN puts rutile above anatase, and hcp Co above bcc."], "caution": "The crystal's structure or ground state is in some doubt; see the notes after the results.", "structure": {"cell": {"a": 10.216}, "sites": [["Cs", "8c", 0.25, 0.25, 0.25], ["Ag", "4a", 0, 0, 0], ["Au", "4b", 0.5, 0.5, 0.5], ["Cl", "24e", 0.2526, 0, 0]], "relaxed_in": "r²SCAN+rVV10", "starting_structure": "a calculated one from the Materials Project"}, "values": {"mean_charges_e": {"Cs": 0.87, "Ag": 0.76, "Au": 0.76, "Cl": -0.55}, "mean_basin_volumes_Å3": {"Cs": 34.8, "Ag": 16.4, "Au": 17.6, "Cl": 27.2}}, "ground_state": {"method": "r²SCAN+rVV10", "program": "our DFT code", "energy_above_hull_meV_per_atom": 32, "magnetic_order": "none"}, "notes_on_the_results": {"notes": ["The remaining notes are on the crystal's structure and ground state.", "The crystal lies 32 meV per atom above another structure of this formula, a measured one (COD 1010202) in space group I4/mmm.", "In our runs, under 1% of the halogen-rich crystals that began from a measured structure were metals without moments. So the real crystal may distort, split its valences or take moments, and have a gap, though HSE06 seldom opened one in such a metal's own structure."]}, "run_times": {"this_property": ["Our DFT code, r²SCAN+rVV10 single point with Bader charges (10 atoms, 7×7×7 k-mesh): 19 s on 4 vCPUs (AMD EPYC)."]}}